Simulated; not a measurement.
{"formula": "C3H4CuN3S", "space_group": "P2_1/c", "property": "band gap", "method": {"name": "HSE06, without phonons or spin–orbit coupling, but for the values that name the coupling", "program": "dft", "known_error": "In our tests on 80 compounds of Cu or Ag, HSE06 missed the measured gap by 0.35 eV on average, and was usually too narrow."}, "notes": ["HSE06's band edges were sought on its k-mesh, at points where the ground state's bands lie at or near their edges, and where its own levels pointed to a narrower gap. So a place that symmetry doesn't fix is usually taken from those bands, and is only rough.", "Coordinates of k are in the reciprocal axes of the conventional cell."], "structure": {"cell": {"a": 8.563, "b": 5.004, "c": 12.03, "beta": 114.37}, "sites": [["Cu", "4e", 0.0071, -0.0006, 0.342], ["C", "4e", 0.1982, 0.0067, 0.1518], ["C", "4e", 0.2586, 0.1059, 0.9976], ["C", "4e", 0.4225, 0.7205, 0.1227], ["N", "4e", 0.1089, 0.2234, 0.0971], ["N", "4e", 0.1465, 0.218, 0.4983], ["N", "4e", 0.2966, 0.5678, 0.5912], ["H", "4e", 0.311, 0.0941, 0.9302], ["H", "4e", 0.3858, 0.5639, 0.1697], ["H", "4e", 0.424, 0.6402, 0.039], ["H", "4e", 0.4506, 0.2037, 0.8182], ["S", "4e", 0.1903, 0.6735, 0.772]], "relaxed_in": "r²SCAN+rVV10", "starting_structure": "a measured one from the Crystallography Open Database"}, "values": {"band_gap_eV": 3.76, "gap_type": "indirect", "valence_top_at": "zone-boundary point k = (0.5, 0.5, −0.5)", "conduction_bottom_at": "near k = (0, 0.25, 0)", "least_direct_gap_eV": 3.87, "least_direct_gap_at": "near k = (0.5, 0.43, −0.1)", "band_gap_with_spin_orbit_eV": 3.73}, "ground_state": {"method": "r²SCAN+rVV10", "program": "dft", "energy_above_hull_meV_per_atom": 212, "band_gap_eV": 2.55, "magnetic_order": "none"}, "notes_on_the_results": {"notes": ["The gap with spin–orbit coupling is HSE06's, less the 0.03 eV that the coupling takes from the gap in r²SCAN on this structure.", "The remaining notes are on the crystal's structure and ground state.", "Its volume ends 6% smaller than in the measured structure from which it began. The calculation leaves out thermal and zero-point expansion."]}, "run_times": {"this_property": ["HSE06 single point with band energies (48 atoms, 30 k-points, bands at 11 k-points): 50 s on 32 vCPUs (AMD EPYC).", "r²SCAN single point, 2 runs (48 atoms): 9 s (24 k-points) and 14 s (96 k-points) on 16 vCPUs (AMD EPYC).", "r²SCAN single point with band energies, 3 runs (48 atoms, 24 k-points): from 10 s (bands at 16 k-points) to 37 s (bands at 73 k-points) on 16 vCPUs (AMD EPYC), summing to 66 s.", "r²SCAN+SOC single point with band energies (48 atoms, 24 k-points, with a search for the band edges over many further k-points): 34 s on 16 vCPUs (AMD EPYC).", "Together these used 59 vCPU-minutes.", "Of these, the runs added for a study of the band edges with spin–orbit coupling (methods run: r²SCAN, r²SCAN+SOC) used 33 vCPU-minutes.", "A calculation may also rest on runs that weren't added for it."]}}